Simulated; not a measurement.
{"formula": "Mg3Ag2Au4", "space_group": "C2/c", "property": "electric field gradients and quadrupole couplings", "method": {"name": "r²SCAN", "program": "dft", "known_error": "These runs use's own PAW data, which differ from the ground state's."}, "notes": ["The gradients are for atoms at rest. Vzz is the tensor's principal value of largest size. A coupling is the size of eQVzz/h, for the isotope's tabulated quadrupole moment Q (Stone, IAEA, INDC(NDS)-0833, 2021). A site's number counts its element's sites in the structure's order.", "Spin–orbit coupling is left out, which can move the gradients at and beside Au. In our tests it moved some heavy elements' by next to nothing, and Bi's in Bi₂Se₃ by over half."], "caution": "Some of these results are doubtful; see the notes after them.", "values": {"sites": {"Mg1": {"Vzz_1e21_V_per_m2": 0.17, "asymmetry": 0.42, "isotope": "25Mg", "quadrupole_coupling_size_MHz": 0.816, "highest_NQR_line_MHz": 0.237}, "Mg2": {"Vzz_1e21_V_per_m2": -0.43, "asymmetry": 0.97, "isotope": "25Mg", "quadrupole_coupling_size_MHz": 2.09, "highest_NQR_line_MHz": 0.555}, "Ag": {"Vzz_1e21_V_per_m2": -5.23, "asymmetry": 0.84}, "Au1": {"Vzz_1e21_V_per_m2": 11.5, "asymmetry": 0.5, "Vzz_axis": "towards a neighbouring Mg", "isotope": "197Au", "quadrupole_coupling_size_MHz": 152, "highest_NQR_line_MHz": 79.0}, "Au2": {"Vzz_1e21_V_per_m2": -13.2, "asymmetry": 0.66, "Vzz_axis": "at 86° to its shortest bond (to Mg)", "isotope": "197Au", "quadrupole_coupling_size_MHz": 174, "highest_NQR_line_MHz": 93.3}}}, "structure": {"cell": {"a": 13.261, "b": 9.679, "c": 4.988, "beta": 99.11}, "sites": [["Mg", "4e", 0, 0.131, 0.25], ["Mg", "8f", 0.1638, 0.3791, 0.0873], ["Ag", "8f", 0.1114, 0.1189, 0.7988], ["Au", "8f", 0.0545, 0.3706, 0.5293], ["Au", "8f", 0.2239, 0.1286, 0.3455]], "relaxed_in": "r²SCAN", "starting_structure": "a calculated one from the Alexandria database"}, "ground_state": {"method": "r²SCAN", "program": "dft", "energy_above_hull_meV_per_atom": 57, "magnetic_order": "none"}, "notes_on_the_results": {"notes": ["By Löwdin's projections in the DFT code, Au1's d orbitals hold 9.81 electrons, and dxy + dx²−y² − (dxz + dyz)/2 − dz² is 0.00, with z along the axis of Vzz; Au2's d orbitals hold 9.82 electrons, and dxy + dx²−y² − (dxz + dyz)/2 − dz² is +0.01, with z along the axis of Vzz. These counts move charge from anions to cations, so they compare only between sites with like neighbours, and to about 0.03 electron. A positive imbalance makes Vzz more positive, but uneven p orbitals, which aren't counted, often outweigh it.", "The gradient at Au1 and Au2 is less sure than the known error says. Those of linear gold(I) were 11 to 38% too small, and those of square-planar gold(III) up to 1.9 mm/s off, most of all where the measured one is near zero.", "At Mg1, Mg2 and Ag, a coarser mesh of k-points may change the gradient by up to a quarter, or by 0.04 × 10²¹ V/m² where it is small.", "Where the asymmetry is near 1, Vzz's sign and axis say little."]}, "run_times": {"this_property": ["r²SCAN single point with electric field gradients (18 atoms, 640 k-points): 1.8 min on 16 vCPUs (Intel Xeon).", "r²SCAN single point with electric field gradients on a coarser k-mesh as a check (18 atoms, 288 k-points): 3.6 min on 4 vCPUs (Intel Xeon).", "r²SCAN single point (18 atoms, 288 k-points): 38 s on 16 vCPUs (Intel Xeon).", "Together these used 54 vCPU-minutes."]}}